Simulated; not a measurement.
{"material": "monolayer α-In₂Se₃ (octahedral In down) on Y(0001)", "family": "contacts to monolayer semiconductors", "design": {"channel": "octa-down-In2Se3", "contact": "Y", "face": null}, "method": "r²SCAN+rVV10 with PAW at 420 eV and 0.1 eV of Gaussian smearing relaxes one sheet on a slab at least 6.5 Å thick, from a structure that the learned potential PET-MAD has chosen and relaxed. A metal's values are the mean of two thicknesses. The free sheet's band edges are HSE06's, with spin–orbit shifts from r²SCAN in VASP.", "check_against_measurements": {"summary": "Against published spectra of 18 monolayers on clean conductors (such as those of Bruix et al.), hole barriers were 0.20 eV off (root mean square, and 0.64 at worst), and the change from one channel to another 0.13 eV off, while three monolayer transistors' electron barriers (Xing et al. and Liu et al.) were 0.16 to 0.63 eV under the calculated ones. The change from one contact to another is much less sure: in those spectra it was 0.23 eV off, no better than predicting no change (0.20), and in devices, mostly of thicker flakes that were calculated as one sheet, it was 0.34 eV off against 0.42, a gain that rests on one laboratory's series, with only 5 of 14 large calculated changes measured at half their size or more. One more measured contact gave no result, as its relaxation didn't settle. A later comparison, with one spectrum each of MoSSe, WSSe, PtTe₂, phosphorene, arsenene and PbI₂ (such as that of Sakano et al.), was worse: their hole barriers were 0.38 eV off (0.73 for phosphorene), and a change of channel 0.41 eV, against 0.73 for predicting none. Beyond those, only the dichalcogenides of Mo and W, PtSe₂, InSe and GaSe were compared. The other properties, the metallic compounds and most of the other contacts weren't.", "properties": {"electron barrier": {"bar": "missed, with an error of 0.23 eV in a change of contact in spectra, against 0.20 for predicting no change, though it met the bar in devices and, over all the spectra, for a change of channel", "least_change_taken_as_resolved": "0.45 eV"}, "hole barrier": {"bar": "missed, with an error of 0.23 eV in a change of contact in spectra, against 0.20 for predicting no change, though it met the bar in devices and, over all the spectra, for a change of channel", "least_change_taken_as_resolved": "0.45 eV"}}, "failed": {"a barrier's change between two contacts, against spectra": "an error in a change of 0.23 eV, against a bar of 0.40 and 0.20 for predicting no change, though it beat that against devices"}}, "no_result": "The atoms were still rearranging after 58 steps of relaxation.", "run_times": ["starting structure from the learned potential PET-MAD, 2 runs (129 to 145 atoms): 143 to 207 s each on 16 vCPUs (AMD EPYC).", "r²SCAN+rVV10 relaxation in our DFT code, 5 runs (129 to 145 atoms): 2,690 to 5,578 s each on 60 vCPUs (AMD EPYC).", "r²SCAN+rVV10 single point in our DFT code (145 atoms): 233 s on 60 vCPUs (AMD EPYC).", "r²SCAN+rVV10 single points on the whole and its two parts in our DFT code (145 atoms): 512 s on 60 vCPUs (AMD EPYC)."]}